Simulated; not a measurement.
{"material": "amorphous SiO₂/largely crystalline HfO₂ with an oxide layer of Pa, at 3.6×10¹⁴ cations/cm²", "family": "thinner and thicker dipole layers between amorphous silica and largely crystalline hafnia", "design": {"dopant": "Pa", "codopant": null, "share": 50, "cations": 4}, "added_cations_1e14_per_cm2": {"Pa": 3.63}, "method": "Learned potentials made this structure. NEP89 quenched the two films, and PET-MAD relaxed them, and then, with every mass set to 25 u, melted the middle of the stack at 5000 K, held it at 3200 K for 4.5 ps, cooled it to 1400 K in 9 ps and then to 100 K, and relaxed it. r²SCAN at 500 eV (PAW, Γ point, dipole correction) then relaxed it for up to 12 steps, towards 0.12 eV/Å. Atoms tagged 0 stayed where the potentials put them, and those tagged 2 moved as one body. The undoped stacks' and crystalline oxides' values were calculated beforehand in the DFT code, with the same PAW files. A threshold shift is the vacuum step of a blank, which is the same stack with a layer of HfO₂, less this stack's. The blank's layer has as many cations as this one. What HSE06 adds to the blank is taken from a blank with eight. No cell was tested for whether bonds still join the silica to the hafnia.", "check_against_measurements": "At this dose the method failed its check. With La, Al and Y, mean shifts from the blank were 0.165 V off, where predicting no shift gives 0.166, though the three came out in the measured order. From the stack with no layer, which wasn't the check's zero, they were 0.05 V off. The measured values were interpolated or scaled from other doses, and the other elements and quantities are unchecked at this one. No measured shift was compared for Pa.", "limits": "There is no silicon channel, gate metal or fixed charge, and the layer was put at the interface by hand. The potentials have no explicit long-range electrostatics. PET-MAD's energies favour large dipoles more than r²SCAN's do, so it probably exaggerates differences between layers. The slab's free faces can set its gap. The melt's height is fixed by an assumed volume for each oxide, which the added thickness mostly repeats.", "note": "This is one small glass. Its step scatters from glass to glass by 0.6 to 1.2 V, depending on the layer, so only the mean of many is a prediction. A state's shares are as the DFT code divides it among the atoms, and another division would give other shares.", "zero_of_the_shifts": "The blank only adds HfO₂ to HfO₂, which should shift nothing, yet its vacuum step lies 0.21 ± 0.05 V from that of the stack with no layer, for an unknown cause. So the zero of these shifts is unsure by about that much, and those from the blank were mostly more negative than the measured ones.", "threshold_shift_of_all_cells_V": {"mean": -0.233, "standard_error": 0.067, "cells": 126, "mean_from_the_stack_with_no_layer": -0.027}, "r2SCAN": {"vacuum_step_hafnia_less_silica_eV": -0.781, "slab_gap_eV": 2.037, "highest_filled_state_shares": {"O": 0.94, "Si": 0.0, "Hf": 0.05, "Pa": 0.01}, "lowest_empty_state_shares": {"O": 0.09, "Si": 0.0, "Hf": 0.0, "Pa": 0.91}, "threshold_shift_V": -0.279, "largest_force_left_eV_per_angstrom": 0.082, "dopants": {"Pa": {"effective_coordination_number": 5.42, "oxygen_bond_angstrom": 2.178, "share_of_its_oxygens_on_Si": 0.43, "share_of_its_oxygens_on_Hf": 0.57}}, "Si_O_Si_bridges": 43, "oxygens_on_one_Si": 10, "O_O_bonds": 0}, "structure_from_the_learned_potentials": {"cell_angstrom": [10.5, 10.5, 28.0], "elements": "O O Si O O O O Si Si O O Si O O O Si O O Si Si Si O O Si O O O Si O O Si Si O O O O O Si Si O O O Si Si O O Si O O Si O O O O O O O O O Si O Si Si O O O O Si Si O O Si Hf O O O Hf Hf O O O Hf O Hf O Hf Hf O O Hf Hf O O O O Hf O O O O Hf Hf O Hf Hf O O O O O O O O O Hf Hf Hf Hf O O O O O Hf O O Hf O O O O Hf O O O Hf Hf O O O Hf O O O O Pa O O Pa O Pa O O O O Pa O O", "tags": "10001011101011000110110111110011001110110101000100010101111001010000100011221212111121222222212221121212211211221112122212211111111212221122122111111111111111", "positions_angstrom": [[9.978, 1.999, 10.954], [0.514, 7.755, 7.954], [7.578, 5.099, 5.993], [5.448, 2.96, 7.347], [10.213, 9.896, 10.74], [6.96, 9.418, 5.776], [8.188, 5.965, 11.785], [8.858, 2.979, 11.602], [2.99, 0.324, 9.446], [1.35, 4.02, 5.408], [0.151, 10.232, 13.436], [0.034, 3.964, 6.393], [1.589, 0.968, 10.04], [5.423, 0.872, 14.918], [3.249, 5.728, 5.639], [6.077, 6.374, 8.246], [7.47, 6.648, 5.419], [9.898, 6.375, 9.756], [10.426, 0.784, 9.98], [3.808, 7.034, 6.403], [6.053, 2.638, 11.66], [7.55, 2.2, 12.175], [5.039, 7.69, 5.574], [7.193, 9.073, 11.683], [5.796, 7.808, 15.847], [6.824, 10.28, 10.697], [5.842, 2.018, 10.152], [7.187, 5.094, 10.855], [6.71, 7.757, 7.68], [0.316, 5.029, 7.584], [5.861, 0.453, 9.63], [3.426, 5.885, 13.172], [4.504, 6.445, 7.777], [2.979, 3.756, 7.48], [8.371, 9.665, 12.669], [4.401, 10.21, 10.03], [8.289, 3.935, 10.398], [4.164, 3.02, 8.304], [9.153, 7.045, 11.037], [8.022, 8.131, 10.624], [4.05, 3.232, 5.156], [1.948, 5.822, 9.41], [5.555, 2.891, 5.741], [9.945, 9.39, 12.27], [9.461, 0.794, 8.587], [3.743, 1.508, 8.712], [9.966, 0.881, 7.057], [4.857, 2.252, 12.659], [0.534, 10.145, 6.745], [2.902, 4.169, 5.888], [2.411, 9.718, 8.484], [6.375, 6.022, 9.792], [6.595, 4.036, 5.228], [0.169, 4.909, 15.867], [0.008, 2.388, 6.781], [4.741, 5.904, 14.157], [6.002, 8.471, 12.571], [1.961, 3.715, 11.158], [10.163, 7.77, 12.097], [0.559, 6.25, 8.595], [9.084, 4.483, 5.827], [4.299, 1.242, 13.822], [1.488, 8.949, 7.398], [4.078, 4.021, 9.6], [8.576, 0.774, 6.247], [6.12, 1.372, 5.566], [6.996, 5.216, 7.528], [7.029, 0.372, 6.502], [2.886, 4.851, 10.367], [2.605, 8.134, 6.512], [6.599, 0.377, 8.126], [6.583, 7.89, 6.055], [1.53, 1.893, 16.62], [3.211, 9.033, 18.975], [6.522, 5.492, 22.836], [1.604, 0.244, 21.03], [3.912, 3.763, 18.628], [2.714, 8.991, 21.312], [7.832, 5.201, 14.617], [9.38, 3.742, 20.832], [7.972, 6.937, 17.138], [9.216, 3.846, 15.059], [8.44, 8.96, 18.971], [1.426, 5.626, 17.236], [4.08, 1.994, 22.8], [1.8, 9.03, 17.255], [0.128, 0.24, 22.417], [4.134, 0.244, 20.836], [9.329, 1.993, 22.791], [2.717, 1.994, 21.321], [7.964, 5.491, 21.308], [9.327, 5.496, 22.787], [6.524, 8.987, 22.836], [2.975, 2.028, 19.268], [1.271, 1.992, 22.844], [5.379, 0.238, 22.421], [4.131, 3.741, 20.837], [0.649, 9.698, 18.773], [3.076, 9.094, 15.526], [6.85, 3.739, 21.029], [4.217, 7.132, 18.67], [5.378, 7.239, 22.414], [8.352, 1.87, 14.953], [5.378, 3.74, 22.422], [7.966, 1.991, 21.314], [0.356, 7.471, 17.338], [8.271, 3.676, 16.914], [1.601, 3.742, 21.031], [5.795, 3.558, 15.749], [8.298, 0.352, 17.112], [9.378, 7.24, 20.825], [6.85, 0.24, 21.027], [2.882, 5.468, 19.217], [5.062, 5.366, 17.775], [7.128, 8.874, 17.159], [0.126, 3.742, 22.42], [9.326, 0.052, 15.036], [2.714, 5.493, 21.314], [1.27, 5.494, 22.838], [9.382, 0.245, 20.829], [2.834, 0.508, 17.214], [4.128, 7.239, 20.83], [6.523, 1.988, 22.84], [4.198, 0.435, 18.663], [8.155, 5.396, 19.243], [0.113, 2.165, 18.041], [9.593, 0.333, 18.69], [5.296, 2.304, 18.241], [9.727, 3.603, 12.866], [2.85, 7.12, 17.153], [8.133, 9.106, 15.369], [0.126, 7.241, 22.412], [0.486, 2.468, 14.911], [1.597, 7.242, 21.02], [4.081, 8.989, 22.787], [7.964, 8.99, 21.306], [9.234, 3.715, 18.705], [2.482, 3.713, 17.144], [6.848, 7.241, 21.019], [1.272, 8.988, 22.836], [9.3, 7.025, 18.61], [9.33, 8.992, 22.782], [4.079, 5.494, 22.792], [8.261, 1.998, 19.245], [5.738, 10.427, 17.46], [6.665, 1.858, 16.519], [6.072, 4.259, 11.657], [2.879, 7.392, 13.315], [4.446, 8.613, 14.162], [0.123, 5.267, 18.68], [1.489, 2.918, 13.046], [5.859, 8.06, 18.547], [3.619, 5.662, 11.558], [3.823, 10.4, 13.074], [2.943, 1.969, 14.42], [6.292, 5.678, 15.888], [2.362, 4.705, 13.652], [0.441, 0.023, 16.279]]}, "structure_after_r2SCAN": {"cell_angstrom": [10.5, 10.5, 28.0], "elements": "O O Si O O O O Si Si O O Si O O O Si O O Si Si Si O O Si O O O Si O O Si Si O O O O O Si Si O O O Si Si O O Si O O Si O O O O O O O O O Si O Si Si O O O O Si Si O O Si Hf O O O Hf Hf O O O Hf O Hf O Hf Hf O O Hf Hf O O O O Hf O O O O Hf Hf O Hf Hf O O O O O O O O O Hf Hf Hf Hf O O O O O Hf O O Hf O O O O Hf O O O Hf Hf O O O Hf O O O O Pa O O Pa O Pa O O O O Pa O O", "tags": "10001011101011000110110111110011001110110101000100010101111001010000100011221212111121222222212221121212211211221112122212211111111212221122122111111111111111", "positions_angstrom": [[9.951, 1.935, 10.922], [0.514, 7.755, 7.954], [7.578, 5.099, 5.993], [5.448, 2.96, 7.347], [10.259, 9.815, 10.629], [6.96, 9.418, 5.776], [8.184, 5.936, 11.73], [8.809, 2.952, 11.477], [3.009, 0.314, 9.447], [1.35, 4.02, 5.408], [0.228, 10.232, 13.283], [0.034, 3.964, 6.393], [1.607, 0.954, 10.064], [5.368, 0.822, 14.707], [3.249, 5.728, 5.639], [6.077, 6.374, 8.246], [7.47, 6.648, 5.419], [9.896, 6.339, 9.74], [10.448, 0.742, 9.947], [3.808, 7.034, 6.403], [6.013, 2.646, 11.584], [7.509, 2.196, 12.087], [5.039, 7.69, 5.574], [7.218, 9.086, 11.636], [5.686, 7.782, 15.537], [6.863, 10.316, 10.672], [5.834, 2.033, 10.078], [7.167, 5.086, 10.808], [6.71, 7.757, 7.68], [0.316, 5.029, 7.584], [5.871, 0.456, 9.612], [3.302, 5.813, 13.057], [4.504, 6.445, 7.777], [2.979, 3.756, 7.48], [8.436, 9.696, 12.584], [4.426, 10.197, 10.003], [8.235, 3.914, 10.288], [4.164, 3.02, 8.304], [9.146, 7.02, 11.006], [8.044, 8.132, 10.588], [4.05, 3.232, 5.156], [1.969, 5.852, 9.35], [5.555, 2.891, 5.741], [10.007, 9.35, 12.17], [9.461, 0.794, 8.587], [3.743, 1.508, 8.712], [9.966, 0.881, 7.057], [4.771, 2.247, 12.511], [0.534, 10.145, 6.745], [2.902, 4.169, 5.888], [2.411, 9.718, 8.484], [6.351, 6.044, 9.788], [6.595, 4.036, 5.228], [0.064, 4.836, 15.606], [0.008, 2.388, 6.781], [4.625, 5.88, 14.008], [6.01, 8.488, 12.485], [1.89, 3.694, 10.992], [10.169, 7.727, 12.06], [0.559, 6.25, 8.595], [9.084, 4.483, 5.827], [4.226, 1.198, 13.646], [1.488, 8.949, 7.398], [4.101, 4.027, 9.577], [8.576, 0.774, 6.247], [6.12, 1.372, 5.566], [6.996, 5.216, 7.528], [7.029, 0.372, 6.502], [2.861, 4.831, 10.281], [2.605, 8.134, 6.512], [6.599, 0.377, 8.126], [6.583, 7.89, 6.055], [1.47, 1.827, 16.351], [3.095, 8.956, 18.639], [6.398, 5.411, 22.48], [1.479, 0.163, 20.674], [3.816, 3.691, 18.3], [2.59, 8.91, 20.956], [7.707, 5.102, 14.358], [9.256, 3.661, 20.476], [7.82, 6.841, 16.825], [9.112, 3.793, 14.811], [8.335, 8.883, 18.613], [1.339, 5.558, 16.958], [3.956, 1.913, 22.445], [1.686, 8.944, 16.958], [0.003, 0.16, 22.062], [4.009, 0.164, 20.48], [9.204, 1.912, 22.436], [2.593, 1.913, 20.965], [7.84, 5.41, 20.953], [9.203, 5.416, 22.432], [6.399, 8.906, 22.481], [2.838, 1.959, 18.908], [1.147, 1.911, 22.489], [5.254, 0.157, 22.066], [4.006, 3.66, 20.481], [0.536, 9.6, 18.49], [2.913, 9.082, 15.244], [6.725, 3.658, 20.674], [4.114, 7.076, 18.353], [5.253, 7.158, 22.059], [8.269, 1.823, 14.732], [5.254, 3.659, 22.066], [7.842, 1.91, 20.958], [0.253, 7.384, 17.037], [8.098, 3.662, 16.624], [1.476, 3.661, 20.675], [5.638, 3.501, 15.571], [8.194, 0.268, 16.774], [9.253, 7.16, 20.469], [6.726, 0.159, 20.671], [2.746, 5.393, 18.855], [4.994, 5.304, 17.527], [7.026, 8.825, 16.841], [0.001, 3.661, 22.064], [9.229, -0.01, 14.791], [2.59, 5.412, 20.959], [1.145, 5.413, 22.483], [9.257, 0.164, 20.474], [2.747, 0.425, 16.906], [4.004, 7.158, 20.475], [6.398, 1.907, 22.485], [4.098, 0.363, 18.348], [8.038, 5.315, 18.901], [0.006, 2.118, 17.724], [9.506, 0.254, 18.343], [5.197, 2.22, 17.997], [9.692, 3.632, 12.684], [2.756, 7.048, 16.814], [8.187, 8.944, 15.131], [0.001, 7.16, 22.056], [0.403, 2.41, 14.639], [1.472, 7.161, 20.664], [3.956, 8.908, 22.431], [7.84, 8.909, 20.951], [9.134, 3.646, 18.388], [2.392, 3.651, 16.815], [6.724, 7.16, 20.664], [1.148, 8.907, 22.481], [9.179, 6.94, 18.278], [9.205, 8.911, 22.426], [3.954, 5.413, 22.436], [8.124, 1.919, 18.864], [5.665, 10.402, 17.152], [6.592, 1.825, 16.319], [6.052, 4.262, 11.615], [2.723, 7.308, 13.167], [4.298, 8.547, 13.944], [0.007, 5.192, 18.374], [1.403, 2.839, 12.853], [5.742, 8.02, 18.22], [3.588, 5.62, 11.469], [3.77, 10.364, 12.875], [2.861, 1.912, 14.237], [6.213, 5.605, 15.663], [2.262, 4.61, 13.493], [0.324, -0.011, 16.055]]}, "run_times": ["melt and quench of 2 cells with the learned potential PET-MAD, 64 runs (158 atoms): 2,570 to 5,644 s each on 4 vCPUs (AMD EPYC, Intel Xeon).", "r²SCAN relaxation, 128 runs (158 atoms): 248 to 4,506 s each on 16 vCPUs (AMD EPYC, Intel Xeon).", "HSE06 single point, 4 runs (158 atoms): 393 to 903 s each on 16 vCPUs (AMD EPYC, Intel Xeon)."]}